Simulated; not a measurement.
{"formula": "SrIn2O4", "space_group": "Pnma", "property": "relaxed structure and ground state", "method": {"name": "vdW-DF-cx", "program": "VASP 6.6.1", "in_general": "The crystal is relaxed with density functional theory in VASP, a plane-wave PAW code, using vdW-DF-cx, a nonlocal van der Waals functional, with spin. DFT starts from a learned potential's guess (PET-MAD or PET-OMat) where that lies near the starting structure, and from the starting structure too where the guess goes far. A few collinear magnetic orders are tried wherever a moment survives, and the relaxation keeps the starting symmetry unless such an order lowers it. All this is at 0 K, for perfectly ordered crystals, without zero-point energy, spin–orbit coupling or a Hubbard U. VASP gives the energies, forces and stresses, and our own optimiser moves the atoms and the cell, with the stress corrected for the finite cutoff."}, "values": {"volume_Å3_per_atom": 13.27, "density_g_per_cm3": 6.81, "formation_energy_eV_per_atom": -2.113, "band_gap_eV": 1.98, "least_direct_gap_eV": 2.02, "magnetic_order": "none"}, "structure": {"cell": {"a": 9.823, "b": 3.283, "c": 11.521}, "sites": [["Sr", "4c", 0.2444, 0.25, 0.1528], ["In", "4c", 0.0708, 0.25, 0.3892], ["In", "4c", 0.0807, 0.25, 0.8937], ["O", "4c", 0.0812, 0.25, 0.5753], ["O", "4c", 0.2928, 0.25, 0.8314], ["O", "4c", 0.3776, 0.25, 0.5213], ["O", "4c", 0.478, 0.25, 0.2825]], "relaxed_in": "vdW-DF-cx", "starting_structure": "a measured one from the Crystallography Open Database", "before_relaxation": {"space_group": "Pnma", "cell": {"a": 9.809, "b": 3.265, "c": 11.449}, "sites": [["Sr", "4c", 0.2447, 0.25, 0.1528], ["In", "4c", 0.0708, 0.25, 0.3889], ["In", "4c", 0.0804, 0.25, 0.8936], ["O", "4c", 0.083, 0.25, 0.571], ["O", "4c", 0.296, 0.25, 0.827], ["O", "4c", 0.379, 0.25, 0.519], ["O", "4c", 0.477, 0.25, 0.278]]}}, "measured": ["Measured at an unlisted temperature: a = 9.809 Å, b = 3.265 Å and c = 11.449 Å (Zeitschrift für anorganische und allgemeine Chemie, 1973; COD 2002261). The relaxed volume is 1.3% larger. In the measured cell, the relaxed fractional coordinates put every atom within 0.06 Å of its measured place."], "notes_on_the_results": {"notes": ["Relaxed SrIn₂O₄: space group Pnma, 28 atoms in the primitive cell, 13.27 Å³ per atom, 6.81 g/cm³", "Neighbours: Sr has 8 O at 2.54 to 2.74 Å. In1 and In2 have 6 O at 2.15 to 2.26 Å [InO₆ octahedron, angles 81 to 106°]. O1, O2 and O3 have 3 In at 2.15 to 2.26 Å and 2 Sr at 2.54 to 2.66 Å. O4 has 3 In (2 at 2.16 and 1 at 2.18 Å) and 2 Sr at 2.72 and 2.74 Å. The shortest Sr–In distance is 3.21 Å, Sr–Sr 3.28 Å and In–In 3.28 Å.", "Formation energy: −2.113 eV per atom, from fcc Sr (space group Fm-3m), tetragonal In (space group I4/mmm) and O₂ molecules.", "Magnetism: no moments survive from a start with parallel spins.", "Band gap (vdW-DF-cx): 1.98 eV, indirect, from a point near k = (0, 0.19, 0.4) to Γ. The least direct gap is 2.02 eV, at Γ. Here k is in the reciprocal axes of the conventional cell."]}, "run_times": {"this_calculation": ["VASP, vdW-DF-cx single point, 2 runs (28 atoms): 3.2 min (12 k-points, spin-polarised, light settings) and 5.0 min (81 k-points) on 32 vCPUs.", "The learned potential PET-OMat, finite-difference Hessian to precondition DFT's relaxation (28 atoms): 13 s on 4 vCPUs (AMD EPYC).", "VASP, vdW-DF-cx relaxation (28 atoms, 12 k-points, 5 steps): 9.3 min on 32 vCPUs (AMD EPYC).", "VASP, vdW-DF-cx single point with band energies (28 atoms, 24 k-points, bands at 119 k-points): 28 min on 32 vCPUs (AMD EPYC).", "Together these used 25 vCPU-hours."]}}